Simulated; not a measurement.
{"formula": "CaNb2O4", "space_group": "Pbcm", "property": "point defect", "of": {"defect": "O vacancy", "site": ["O", "4d", 0.4941, 0.6402, 0.25]}, "method": {"name": "HSE06 supercell at one k-point, with the atoms relaxed from where r²SCAN left them after a search in PBEsol, and corrected for its size, with r²SCAN's changes of energy in a larger supercell of 224 atoms", "program": "VASP 6.6.1, with our DFT code for the band gap and the permittivities, and pydefect 0.10.1 for the correction", "known_error": "Seven anion vacancies' levels were 0.5 eV from measured ones on average; those tests had no larger supercell and no relaxation in the hybrid."}, "notes": ["An element's sites are numbered in the order in which the structure lists them.", "The remaining notes are on the crystal's structure and ground state.", "The gap in r²SCAN is typically 20 to 30% too narrow, by our tests."], "caution": "Some of these results are doubtful; see the notes after them.", "structure": {"cell": {"a": 5.058, "b": 11.898, "c": 5.844}, "sites": [["Ca", "4d", 0.1915, 0.0037, 0.25], ["Nb", "4c", 0.3439, 0.25, 0], ["Nb", "4d", 0.1597, 0.7464, 0.25], ["O", "4d", 0.4861, 0.8565, 0.25], ["O", "4d", 0.4941, 0.6402, 0.25], ["O", "8e", 0.0074, 0.1379, 0.5043]], "relaxed_in": "r²SCAN", "starting_structure": "a measured one from the Crystallography Open Database"}, "values": {"host_band_gap_eV": 2.07, "stable_charges": [0, -1, -2], "transition_levels": [{"charges": "0/-1", "above_valence_band_eV": 1.4, "below_conduction_band_eV": 0.68}, {"charges": "-1/-2", "above_valence_band_eV": 2.02, "below_conduction_band_eV": 0.05}], "capture_of_a_carrier": {"charge_before": -1, "captures": "hole", "zero_phonon_line_eV": 1.4, "relaxation_energy_eV": 0.29, "mean_phonon_energy_meV": 55, "huang_rhys_factor": 5.2, "classical_barrier_to_nonradiative_capture_eV": 1.07, "emission_peak_if_radiative_eV": 1.11, "emission_width_at_300_K_eV": 0.33}}, "ground_state": {"method": "r²SCAN", "program": "our DFT code", "energy_above_hull_meV_per_atom": 0, "magnetic_order": "none"}, "notes_on_the_results": {"notes": ["Charges from +2 to −2 were calculated, in a supercell of 112 atoms whose images lie 11.7 Å apart. There, at one mean-value k-point, away from Γ, VASP relaxed 30 defect structures with PBEsol, and then, with r²SCAN, the best at each charge that the defect held. A relaxation stops, often at its first step in the second functional, once it is predicted to gain under 4 meV more in the first or 8 meV in the second, and that gain is counted. One that runs out of steps may have up to 50 meV left. The size correction (after Kumagai and Oba) uses a static permittivity of 7.8 to 14.0 by axis. Each of three sites of O had its own search through the charges. The numbers here are for the site O2, on which the defect costs least in r²SCAN, to within 0.1 eV, in mid-gap.", "VASP then relaxed the perfect cell and three of the defect's structures in HSE06, on the same lattice. The perfect cell's atoms moved by up to 0.02 Å, which gained 0.18 eV, and the defect's structures were given the same moves beforehand. The valence-band top is the perfect cell's highest level, moved by r²SCAN's step from its k-point to the true top. The gap of 2.07 eV is HSE06's by our DFT code on r²SCAN's structure, less the 0.01 eV by which relaxing narrowed it at the cell's k-point.", "With r²SCAN, VASP also relaxed the states that are stable or nearly so in a larger supercell, of 224 atoms whose images lie 15.5 Å apart, and corrected them likewise. That changed their energies by +0.01 eV at 0, −0.03 eV at −1 and −0.04 eV at −2. HSE06 wasn't run in that cell, and its energies at those charges are given the same changes.", "As the Fermi level rises through the gap, the defect's charge goes from 0 to −1, then −2. (0/−1) lies 1.40 eV above the valence-band top and 0.68 eV below the conduction-band bottom. (−1/−2) lies 2.02 eV above the valence-band top and 0.05 eV below the conduction-band bottom. No positive state was found to be stable in the gap.", "Counting from the valence-band top, the study from r²SCAN's energies, in HSE06's gap of 2.08 eV on r²SCAN's structure, has (0/−1) at 1.41 eV; (−1/−2) at 1.95 eV.", "At a charge of 0, its 3 nearest Nb (at first 2.11 Å away) move by under 0.05 Å on average, its nearest Ca (at first 2.28 Å away) moves by under 0.05 Å on average, and its nearest O (at first 2.54 Å away) moves by under 0.05 Å on average. At a charge of −1, with one unpaired electron and 70% of the atoms' spin on two Nb, its 3 nearest Nb (at first 2.11 Å away) move by under 0.05 Å on average, its nearest Ca (at first 2.28 Å away) moves about 0.1 Å inwards, and its nearest O (at first 2.54 Å away) moves by under 0.05 Å on average. At a charge of −2, its 3 nearest Nb (at first 2.11 Å away) move about 0.05 Å inwards, its nearest Ca (at first 2.28 Å away) moves about 0.15 Å inwards, and its nearest O (at first 2.54 Å away) moves by under 0.05 Å on average.", "The defect's own relaxation in HSE06 gained 0.00 eV at 0, 0.01 eV at −1 and 0.02 eV at −2.", "At a charge of −1 the defect can capture a hole from the valence-band top, which frees 1.40 eV. The atoms then move, by 1.3 amu^½ Å in mass-weighted distance, and give 0.29 eV to phonons, so the emission peaks at 1.11 eV. Of that relaxation, 0.07 eV is the correction for the cell's size, mostly for the ions' polarisation beyond it. The motion and its forces are only those within the cell. By the forces that set off that motion, the phonons' mean energy is 55 meV, and so the Huang–Rhys factor is 5.2. That makes the band 0.30 eV wide at half its height in the cold, and 0.33 eV at 300 K. The two states' parabolas cross 1.1 eV up, which is the classical barrier to capture without light. Any error in HSE06's gap passes into these energies. Stiff modes rule the phonons' mean energy, so the Huang–Rhys factor is a lower bound. In our one test, HSE06 put the emission of C in GaN 0.6 eV too low.", "That near the conduction-band bottom, and at so high a charge, (−1/−2) may not lie in the gap at all, given the error of the correction for the cell's size.", "The levels on the other sites are only for information, and are from r²SCAN's energies in the first supercell, counted from HSE06's valence-band top. On O1 it costs 0.04 eV more in mid-gap, and has (0/−1) at 1.42 eV; (−1/−2) at 2.02 eV. On O3 it costs 0.32 eV more in mid-gap, and has (0/−1) at 1.44 eV; (−1/−2) at 2.04 eV."]}, "run_times": {"this_property": ["Our DFT code, r²SCAN single point (28 atoms, 24 k-points): 13 s on 4 vCPUs (AMD EPYC).", "Our DFT code, HSE06 single point with band energies (28 atoms, 24 k-points, bands at 6 k-points): 2.9 min on 16 vCPUs (AMD EPYC).", "Our DFT code, r²SCAN single point with band energies (28 atoms, 64 k-points, bands at 4 k-points): 30 s on 4 vCPUs (AMD EPYC).", "Our DFT code, r²SCAN DFPT Γ-point phonons, permittivity and Born charges with their ground state (28 atoms, 48 k-points, further k-points of its own for the field's response): 2.2 min on 16 vCPUs (AMD EPYC).", "pydefect, finite-size charge corrections, 35 runs: 2 to 4 s each on 4 vCPUs, summing to 85 s.", "Its runs, timed or not, include those on the perfect crystal, and the semilocal search for the defect's structures."]}}